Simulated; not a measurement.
{"formula": "Gd2CI", "space_group": "P6_3/mmc", "property": "Bader charges", "method": {"name": "r²SCAN, with Bader's analysis of the density", "program": "our DFT code", "known_error": "In our tests on over 100 crystals, our DFT code's and VASP's mean charges of an element differed by 0.01 e in the median, and by about 0.3 e at most, in perchlorates, where our DFT code's match a calculation with all the electrons."}, "notes": ["A Bader charge is not an oxidation state: in a salt it's usually smaller, and in an alloy it also counts how the atoms share the space.", "Our own script averages the atoms' charges, and gives any maximum of the density on a bond between two like atoms of a non-metal or metalloid to those atoms.", "Electrons between the atoms, as in an electride, count as an atom's unless the density has a maximum there.", "The values leave out spin–orbit coupling.", "The remaining notes are on the crystal's structure and ground state.", "r²SCAN can choose the wrong magnetic order in a metal."], "structure": {"cell": {"a": 3.822, "c": 14.917}, "sites": [["Gd", "4f", "1/3", "2/3", 0.5848], ["C", "2a", 0, 0, 0], ["I", "2c", "1/3", "2/3", 0.25]], "relaxed_in": "r²SCAN", "starting_structure": "a calculated one from the Materials Project"}, "values": {"mean_charges_e": {"Gd": 1.52, "C": -2.21, "I": -0.83}, "mean_basin_volumes_Å3": {"Gd": 18.7, "C": 20.4, "I": 36.7}}, "ground_state": {"method": "r²SCAN", "program": "our DFT code", "energy_above_hull_meV_per_atom": 0, "magnetic_order": "ferromagnetic"}, "run_times": {"this_property": ["Our DFT code, r²SCAN single point with Bader charges (8 atoms, 676 k-points, spin-polarised): 93 s on 4 vCPUs (AMD EPYC)."]}}